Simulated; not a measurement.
{"series": "B on C's site in different crystals", "what_changes": "the host, in order of its band gap", "about": "These values are gathered from the members' own records, and the series may have further members that aren't given here. A pair of members is compared in the methods that have both. The methods disagree on it if two put it in opposite orders, each by more than any stated margin, and it's otherwise too close to tell if one is within that margin. Signs are counted likewise. A percentage is null where the mean size is within the margin. Agreement between methods doesn't show that they're right.", "quantities": [{"quantity": "the donor level, at which it stops being positive, in eV below the conduction-band bottom", "methods_and_checks": ["Each member is one guest atom in a supercell at one k-point, corrected for the cell's size, and usually by a larger cell in r²SCAN, which in narrow gaps has four. With VASP its structures were searched for in PBEsol and relaxed in r²SCAN, with rVV10 where that is named. The hybrids HSE06 and DD-RSH-CAM, in our DFT code, start mainly from those and from each other's, and r²SCAN's levels are set against HSE06's band edges, so the three aren't independent. Spin–orbit coupling is left out. Where an element has several sites, members may be on different ones. A value that isn't settled is left out, and the members' own records have further doubts. On 104 measured levels r²SCAN was 14% of the gap off on average, which passed our mark. It missed on 3d metals on a site and in Ge. On 105 measured levels HSE06 was 13% of the gap off on average, which passed our mark. It missed on 3d metals on a site, on interstitials and in Ge. On 98 measured levels DD-RSH-CAM was 16% of the gap off on average, which passed our mark. It missed on 3d metals on a site, on interstitials, in Ge, on single acceptors, on interstitial hydrogen and on 3d metals. The tests of the method as it's run here weren't blind: the calculation, and our rules for which values count, were refined after results on those cases had been seen, though nothing was fitted to them. In earlier blind tests against measurement, all three passed our mark on hydrogen and missed it on single donors, and r²SCAN passed it on 3d metals and missed it on single acceptors. A level in the gap is never negative, so the tally of signs says nothing here."], "members": [{"member": "SiC (F-43m)", "note": "None is counted, though there may be one, in r²SCAN.", "HSE06": 2.03, "DD-RSH-CAM": 2.08}, {"member": "SiC (P6_3mc)", "note": "None is counted, though there may be one, in r²SCAN.", "HSE06": 2.99, "DD-RSH-CAM": 3.03}, {"member": "C (Fd-3m)", "note": "None was found in r²SCAN and HSE06. It isn't settled in DD-RSH-CAM."}, {"member": "Si2CN4 (Aea2)", "note": "None is counted, though there may be one, in r²SCAN and HSE06.", "DD-RSH-CAM": 6.85}], "agreement": {"margin": 0.05, "HSE06 against DD-RSH-CAM": {"on_each_member's_sign": {"agree": 2, "disagree": 0}, "on_each_pair's_order": {"agree": 1, "disagree": 0}, "mean_difference": -0.045, "mean_absolute_difference_as_percent_of_the_mean_size": 1.8, "mean_absolute_difference_in_changes_between_members_as_percent_of_their_mean_size": 1.1}}}, {"quantity": "the acceptor level, at which it turns negative, in eV above the valence-band top", "methods_and_checks": ["Each member is one guest atom in a supercell at one k-point, corrected for the cell's size, and usually by a larger cell in r²SCAN, which in narrow gaps has four. With VASP its structures were searched for in PBEsol and relaxed in r²SCAN, with rVV10 where that is named. The hybrids HSE06 and DD-RSH-CAM, in our DFT code, start mainly from those and from each other's, and r²SCAN's levels are set against HSE06's band edges, so the three aren't independent. Spin–orbit coupling is left out. Where an element has several sites, members may be on different ones. A value that isn't settled is left out, and the members' own records have further doubts. On 104 measured levels r²SCAN was 14% of the gap off on average, which passed our mark. It missed on 3d metals on a site and in Ge. On 105 measured levels HSE06 was 13% of the gap off on average, which passed our mark. It missed on 3d metals on a site, on interstitials and in Ge. On 98 measured levels DD-RSH-CAM was 16% of the gap off on average, which passed our mark. It missed on 3d metals on a site, on interstitials, in Ge, on single acceptors, on interstitial hydrogen and on 3d metals. The tests of the method as it's run here weren't blind: the calculation, and our rules for which values count, were refined after results on those cases had been seen, though nothing was fitted to them. In earlier blind tests against measurement, all three passed our mark on hydrogen and missed it on single donors, and r²SCAN passed it on 3d metals and missed it on single acceptors. A level in the gap is never negative, so the tally of signs says nothing here."], "members": [{"member": "SiC (F-43m)", "note": "It rests on a trapped carrier's orbital in r²SCAN.", "r²SCAN": 0.79, "HSE06": 0.68, "DD-RSH-CAM": 0.85}, {"member": "SiC (P6_3mc)", "r²SCAN": 0.85, "HSE06": 0.6, "DD-RSH-CAM": 0.76}, {"member": "C (Fd-3m)", "note": "It is probably shallower than is given in r²SCAN. A spread carrier makes it less sure in HSE06. It isn't settled in DD-RSH-CAM.", "r²SCAN": 0.28, "HSE06": 0.41}, {"member": "Si2CN4 (Aea2)", "note": "It rests on a trapped carrier's orbital in r²SCAN.", "r²SCAN": 2.28, "HSE06": 1.61, "DD-RSH-CAM": 2.57}], "agreement": {"margin": 0.05, "all methods": {"on_each_member's_sign": {"agree": 4, "disagree": 0}, "on_each_pair's_order": {"agree": 5, "disagree": 1}}, "HSE06 against r²SCAN": {"on_each_member's_sign": {"agree": 4, "disagree": 0}, "on_each_pair's_order": {"agree": 5, "disagree": 1}, "mean_difference": -0.225, "mean_absolute_difference_as_percent_of_the_mean_size": 27.6, "mean_absolute_difference_in_changes_between_members_as_percent_of_their_mean_size": 41.9}, "DD-RSH-CAM against r²SCAN": {"on_each_member's_sign": {"agree": 3, "disagree": 0}, "on_each_pair's_order": {"agree": 2, "disagree": 1}, "mean_difference": 0.0867, "mean_absolute_difference_as_percent_of_the_mean_size": 11.2, "mean_absolute_difference_in_changes_between_members_as_percent_of_their_mean_size": 25.5}}}, {"quantity": "formation energy from the elements at 0 K, with the Fermi level in mid-gap, in eV", "methods_and_checks": ["The guest comes from its element at 0 K, and any atom that it replaces returns to its own, so no compound limits their chemical potentials. The Fermi level is in the middle of HSE06's gap, and each method has its own lowest charge there. The elements have r²SCAN's structures and magnetic orders in each method, but for weak moments and moves worth under 0.05 eV, and any change that r²SCAN found in a larger supercell is added in each. Unless it's noted otherwise, the r²SCAN and rev-vdW-DF2 values are VASP's, shifted by our DFT code's difference from it on single points in r²SCAN. The HSE06 value comes from the same code and supercells as its levels, with no dispersion forces. The rev-vdW-DF2 value comes from single points in VASP on r²SCAN's structures and spins, at each charge within 0.5 eV of the lowest in r²SCAN. HSE06's and rev-vdW-DF2's formation energies haven't been checked against measurements."], "members": [{"member": "SiC (F-43m)", "r²SCAN": 2.4, "HSE06": 2.28, "rev-vdW-DF2": 2.22}, {"member": "SiC (P6_3mc)", "r²SCAN": 1.84, "HSE06": 1.73, "rev-vdW-DF2": 1.66}, {"member": "C (Fd-3m)", "r²SCAN": -0.65, "HSE06": -0.64, "rev-vdW-DF2": -0.65}, {"member": "Si2CN4 (Aea2)", "r²SCAN": -0.79, "HSE06": -0.72, "rev-vdW-DF2": -0.7}], "agreement": {"margin": 0.1, "all methods": {"on_each_member's_sign": {"agree": 4, "disagree": 0}, "on_each_pair's_order": {"agree": 5, "disagree": 0, "too_close_to_tell": 1}}, "HSE06 against r²SCAN": {"on_each_member's_sign": {"agree": 4, "disagree": 0}, "on_each_pair's_order": {"agree": 5, "disagree": 0, "too_close_to_tell": 1}, "mean_difference": -0.0375, "mean_absolute_difference_as_percent_of_the_mean_size": 5.5, "mean_absolute_difference_in_changes_between_members_as_percent_of_their_mean_size": 5.7}, "rev-vdW-DF2 against r²SCAN": {"on_each_member's_sign": {"agree": 4, "disagree": 0}, "on_each_pair's_order": {"agree": 5, "disagree": 0, "too_close_to_tell": 1}, "mean_difference": -0.0675, "mean_absolute_difference_as_percent_of_the_mean_size": 7.9, "mean_absolute_difference_in_changes_between_members_as_percent_of_their_mean_size": 8.2}}}]}